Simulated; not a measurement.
{"formula": "C", "space_group": "Fd-3m", "property": "a U for most anions' p and metals' d shells, and the gap", "method": {"name": "ACBN0, starting from the crystal as relaxed in r²SCAN", "program": "Octopus 16.4", "run_in": "PBEsol+U by ACBN0", "as_run": ["Octopus calculated a U, less its J, for each shell below, from its own orbitals and occupations by ACBN0, self-consistently in PBEsol, without spin or spin–orbit coupling and with no atom moved."], "in_general": "ACBN0 gives most anions' p shells and most metals' filled or filling d shells a U, from their Hartree–Fock energy, self-consistently in PBEsol without spin–orbit coupling. Its orbitals aren't orthogonalised, which can change gaps by 1 eV. A magnet starts from its ground state's order, and its orbitals' states aren't searched. On 67 crystals, four magnetic, our tests missed measured gaps by 0.5 eV on average, and by up to 2.4. Our own scripts read the gaps from them."}, "notes": ["Octopus calculated a U, less its J, for each shell below, from its own orbitals and occupations by ACBN0, self-consistently in PBEsol, without spin or spin–orbit coupling and with no atom moved.", "Hubbard U: C 2p 27.79 eV. No other shell gets one. A state counts towards a U by its share on that shell, so the U is smaller, often by half, where the shell's band mixes with another.", "The band edges were sought on the k-mesh, and at the ground state's own edges and nearest valleys."], "caution": "Some of these results are doubtful; see the notes after them.", "structure": {"origin_choice": 2, "cell": {"a": 3.56}, "sites": [["C", "8a", 0.125, 0.125, 0.125]], "relaxed_in": "r²SCAN", "starting_structure": "a measured one from the Crystallography Open Database"}, "values": {"band_gap_by_ACBN0_in_eV": null, "mean_U_of_the_most_electronegative_anion's_p_shell_by_ACBN0_in_eV": null}, "notes_on_the_results": {"notes": ["Warning: ACBN0 is not settled, since it gives C's p shell a U of 28 eV, which is near the unscreened value or above it. In our tests that happened where neighbouring atoms' orbitals overlap much, as in diamond. So the values below may be far off, and don't count as results.", "Band gap: those U's give 7.45 eV. It is direct. In plain PBEsol, on the same structure, the gap is 4.05 eV."], "on_the_method": {"caveats": ["Warning: ACBN0 is not settled, since it gives C's p shell a U of 28 eV, which is near the unscreened value or above it. In our tests that happened where neighbouring atoms' orbitals overlap much, as in diamond. So the values below may be far off, and don't count as results."]}}, "run_times": {"this_calculation": ["Octopus, PBEsol ACBN0 self-consistent DFT+U ground state with a second run without U (2 atoms, 6×6×6 k-mesh, 16×16×16 real-space grid): 36 s on 16 vCPUs (AMD EPYC)."]}}